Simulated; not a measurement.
{"formula": "NiRuIr6", "space_group": "P4/mmm", "property": "Mössbauer parameters", "of": {"nucleus": "193Ir"}, "method": {"name": "r²SCAN", "program": "dft", "known_error": "These runs use the DFT code's usual PAW data, as the ground state did."}, "notes": ["The hyperfine field rests on the calculated magnetic order, leaves out its orbital and dipolar parts, which can be as large, and isn't given as a value. It has hardly been tested at this nucleus, and may be several times off.", "Spin–orbit coupling is left out, which can move the gradients at and beside Ir. In our tests it moved some heavy elements' by next to nothing, and Bi's in Bi₂Se₃ by over half.", "The gradients are those of the magnetic state, whose order, uneven filling of the orbitals or slight distortion can give a site a gradient or an asymmetry that the structure's symmetry forbids.", "A range runs over a site's atoms, which the magnetic state makes differ.", "The remaining notes are on the crystal's structure and ground state.", "r²SCAN can give a metal moments that are too large, or that the real one lacks, and can choose the wrong order."], "caution": "Some of these results are doubtful; see the notes after them.", "structure": {"cell": {"a": 3.8, "c": 7.616}, "sites": [["Ni", "1a", 0, 0, 0], ["Ru", "1b", 0, 0, 0.5], ["Ir", "1c", 0.5, 0.5, 0], ["Ir", "1d", 0.5, 0.5, 0.5], ["Ir", "4i", 0, 0.5, 0.2505]], "relaxed_in": "r²SCAN", "starting_structure": "a calculated one from the Alexandria database"}, "values": {"sites": {"Ir1": {"isomer_shift_mm_per_s": 0.26, "quadrupole_splitting_mm_per_s": -1.15, "Vzz_1e21_V_per_m2": -7.45, "asymmetry": 0.01, "Vzz_axis": "along c", "contact_hyperfine_field_T": null}, "Ir2": {"isomer_shift_mm_per_s": 0.55, "quadrupole_splitting_mm_per_s": {"from": -0.24, "to": -0.22}, "contact_hyperfine_field_T": null}, "Ir3": {"isomer_shift_mm_per_s": 0.37, "quadrupole_splitting_mm_per_s": {"from": -0.7, "to": -0.66}, "Vzz_1e21_V_per_m2": {"from": -4.55, "to": -4.29}, "asymmetry": {"from": 0.08, "to": 0.14}, "Vzz_axis": "at right angles to c", "contact_hyperfine_field_T": null}}, "mean_isomer_shift_mm_per_s": 0.38}, "ground_state": {"method": "r²SCAN", "program": "dft", "energy_above_hull_meV_per_atom": null, "magnetic_order": "antiferromagnetic"}, "notes_on_the_results": {"notes": ["The parameters are for atoms at rest. Velocities are for the γ ray of 73 keV. The splitting has the sign of eQVzz, for the ground level's tabulated quadrupole moment Q of +751 mb (Stone, IAEA, INDC(NDS)-0833, 2021). A site's number counts its element's sites in the structure's order.", "At Ir1, a coarser mesh of k-points changes the quadrupole splitting by 0.06 mm/s.", "At Ir1 the calculation gives a contact hyperfine field of zero.", "At Ir2, a coarser mesh of k-points changes the quadrupole splitting by 0.07 mm/s.", "So its gradient, in 10²¹ V/m², isn't given as a value: Vzz = −1.55 to −1.43 along c and η = 0.01 to 0.11.", "At Ir2 the calculation gives a contact hyperfine field of zero.", "At Ir3, a coarser mesh of k-points changes the quadrupole splitting by 0.04 mm/s.", "At Ir3 the calculation gives a contact hyperfine field of size 0.0 to 0.5 T.", "By Löwdin's projections in the DFT code, Ir1's d orbitals hold 7.90 electrons, and dxy + dx²−y² − (dxz + dyz)/2 − dz² is +0.06, with z along the axis of Vzz; Ir2's d orbitals hold 7.83 electrons, and dxy + dx²−y² − (dxz + dyz)/2 − dz² is 0.00, with z along the axis of Vzz; Ir3's d orbitals hold 7.88 electrons, and dxy + dx²−y² − (dxz + dyz)/2 − dz² is +0.04, with z along the axis of Vzz. These counts move charge from anions to cations, so they compare only between sites with like neighbours, and to about 0.03 electron. A positive imbalance makes Vzz more positive, but uneven p orbitals, which aren't counted, often outweigh it.", "The isomer shift is against Ir metal, from the density at the nucleus by a straight line that is fitted to the measured shifts of 7 sites. So few sites make the known error itself unsure, and five of them are complex ions, which we calculated in salts of our own choice.", "The remaining notes are on the crystal's structure and ground state.", "We don't give the energy above the hull, which is in doubt."]}, "run_times": {"this_property": ["r²SCAN single point with electric field gradients (32 atoms, 224 k-points, spin-polarised): 3.9 min on 16 vCPUs (Intel Xeon).", "r²SCAN single point with electric field gradients on a coarser k-mesh as a check (32 atoms, 112 k-points, spin-polarised): 2.8 min on 16 vCPUs (Intel Xeon).", "r²SCAN single point (32 atoms, 200 k-points, spin-polarised): 2.5 min on 16 vCPUs (AMD EPYC).", "Together these used 2.4 vCPU-hours."]}}